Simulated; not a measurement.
{"formula": "MgTi2O5", "space_group": "Cmc2_1", "property": "refractive index and optical absorption", "method": {"name": "r²SCAN by independent particles, moved to HSE06's gap, without excitons, local fields, phonons or spin–orbit coupling", "program": "dft", "known_error": "In our tests on 54 crystals with direct gaps over 1.2 eV, it missed the refractive index measured below the gap by 3% on average, while Abbe numbers were about a quarter too high, and absorption near the edge was often only half the measured."}, "notes": ["The onsets share the error of HSE06's gap. In our tests on 35 oxides of early transition metals to which it gave over 4 eV, HSE06's gap was always wider than the measured one, mostly an edge of absorption, by 1.0 eV on average.", "The remaining notes are on the crystal's structure and ground state.", "In a wide-gap oxide of Ti, V, Nb, Ta, Mo or W, the gap in r²SCAN is typically 0 to 15% below the measured edge of absorption, by our tests."], "structure": {"cell": {"a": 3.742, "b": 9.848, "c": 9.85}, "sites": [["Mg", "4a", 0, 0.1438, 0], ["Ti", "4a", 0, 0.1348, 0.3787], ["Ti", "4a", 0, 0.1852, 0.6824], ["O", "4a", 0, 0.043, 0.8141], ["O", "4a", 0, 0.0482, 0.5527], ["O", "4a", 0, 0.2539, 0.1974], ["O", "4a", 0, 0.2935, 0.5129], ["O", "4a", 0, 0.3186, 0.8549]], "relaxed_in": "r²SCAN", "starting_structure": "a calculated one from the Materials Project"}, "values": {"refractive_index_at_long_wavelengths": 2.11, "electronic_permittivity": 4.46, "refractive_index_at_589_nm": 2.18, "refractive_index_at_589_nm_by_polarisation": {"along a": 2.14, "along b": 2.19, "along c": 2.2}, "birefringence_at_long_wavelengths": 0.065, "birefringence_at_589_nm": 0.068, "abbe_number": 23, "onset_of_direct_absorption_at_1_per_μm_eV": 4.6, "onset_above_band_gap_eV": 0.11, "onset_of_direct_absorption_at_10_per_μm_eV": 4.85, "direct_absorption_at_589_nm_per_μm": 0, "efficiency_of_an_ideal_solar_cell_0.5_μm_thick_by_direct_absorption_percent": 0.0}, "measured": ["Measured on MgTi2O5 (Cmcm): refractive index 2.11 (at 589 nm, least principal value).", "Measured on MgTi2O5 (Cmcm): refractive index 2.23 (at 589 nm, greatest principal value).", "Measured on MgTi2O5 (Cmcm): refractive index 2.19 (at 589 nm, middle principal value)."], "ground_state": {"method": "r²SCAN", "program": "dft", "energy_above_hull_meV_per_atom": 23, "magnetic_order": "none"}, "notes_on_the_results": {"notes": ["Every transition is moved up by 1.23 eV, which makes the least direct gap 4.51 eV, as in HSE06. The band gap in HSE06 is 4.49 eV, and without phonons nothing is absorbed between the two.", "The transition across r²SCAN's least direct gap, at Γ, is weak: its Kane energy 2|p|²/m is 0.07 eV, as a mean over polarisations (0.21 along a, 0.00 along b and 0.00 along c). The first transition at that point whose mean Kane energy is 1 eV or more lies 2.87 eV higher.", "Some polarisation reaches 1 per μm at 4.56 eV, and at 4.82 eV all of them do, a spread of 0.25 eV. By axis, it is first reached at 4.56 eV along a, 4.75 eV along b and 4.82 eV along c.", "Up to 12 eV, the mean ε₂, smoothed, has peaks of 7.0 at 6.0 eV and 7.1 at 8.3 eV.", "The remaining notes are on the crystal's structure and ground state.", "The crystal lies 23 meV per atom above another structure of this formula, one from the Materials Project in space group Cmcm."]}, "run_times": {"this_property": ["HSE06 single point with band energies (16 atoms, 30 k-points, bands at 6 k-points): 17 s on 16 vCPUs (AMD EPYC).", "r²SCAN single point with independent-particle optics, 2 runs (16 atoms, 80 k-points): 19 s (1 k-point for the optics, 44 empty bands) and 2.5 min (63 empty bands) on 4 vCPUs (AMD EPYC).", "Together these used 16 vCPU-minutes."]}}